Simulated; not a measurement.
{"material": "amorphous C₆₂Si₃₈ at 2.324 g/cm³", "nominal_atomic_percent": {"C": 62.0, "Si": 38.0}, "how_its_cells_were_made": "Learned potentials (NEPs) cooled 6 melts of about 100 atoms (starting temperature 3500 to 4100 K) at 8.1 to 36 K/ps, at the stated density. Of several coolings of each, the amorphous one of lowest energy was annealed by the learned potential PET-MAD. The amorphous ones were 2 from NEP89 and 3 from the NEP fitted to PBEsol. VASP, in r²SCAN+rVV10 without spin, then relaxed each glass's atoms at 0 K. Springs hindered gas molecules from forming while it was hot. The density is an input. So fast a quench leaves far more dangling bonds than a real film has, and the composition may really crystallise or unmix.", "remarks": ["Some of these results are doubtful; see the notes after them."], "cell": "Number 4 of 5. One cell's values scatter about the glass's.", "atoms_in_the_cell": {"C": 62, "Si": 38}, "structure": {"method": "A learned potential's quench, last relaxed in r²SCAN+rVV10 by our DFT code.", "cubic_cell_side_angstrom": 10.899, "positions_angstrom": {"C": [[0.52, 5.43, 9.11], [4.91, 4.98, 0.27], [8.51, 2.57, 6.48], [0.25, 3.09, 2.53], [5.74, 6.87, 4.09], [3.52, 1.9, 7.15], [6.2, 8.32, 4.46], [4.25, 3.13, 9.6], [4.53, 4.33, 1.42], [10.29, 5.79, 0.82], [2.28, 9.98, 6.23], [1.0, 2.31, 9.1], [4.18, 2.91, 1.24], [5.56, 5.96, 5.16], [9.76, 8.92, 2.48], [1.53, 6.55, 6.5], [1.7, 9.89, 3.5], [10.74, 8.82, 5.36], [5.82, 6.94, 1.47], [1.05, 9.44, 0.45], [0.06, 1.75, 8.21], [7.75, 8.7, 4.24], [4.35, 4.41, 3.8], [5.09, 7.57, 7.09], [9.12, 3.48, 10.03], [3.23, 3.47, 3.92], [10.57, 1.0, 5.12], [0.66, 2.5, 10.6], [3.0, 10.61, 9.24], [5.44, 6.34, 2.72], [5.43, 5.2, 7.55], [5.7, 6.6, 9.77], [5.38, 6.24, 6.61], [5.54, 3.44, 5.67], [6.5, 0.21, 2.53], [6.25, 9.41, 9.33], [5.16, 9.44, 4.05], [8.73, 6.81, 6.31], [5.34, 5.41, 8.97], [7.81, 0.56, 2.15], [5.22, 4.6, 4.86], [8.53, 9.64, 7.25], [6.68, 8.16, 1.42], [6.49, 1.0, 8.24], [4.71, 5.08, 2.62], [5.47, 6.27, 0.27], [9.59, 0.8, 4.19], [9.82, 0.93, 8.83], [3.99, 0.93, 4.22], [0.91, 4.56, 5.17], [0.51, 3.92, 6.29], [4.84, 4.45, 9.86], [8.27, 3.44, 8.99], [1.22, 6.0, 5.27], [8.93, 9.51, 10.49], [10.36, 7.04, 0.25], [4.04, 2.35, 10.86], [5.89, 3.83, 7.14], [9.83, 3.47, 2.67], [0.42, 8.73, 8.49], [3.81, 10.49, 1.36], [8.36, 5.7, 6.69]], "Si": [[3.88, 2.39, 5.37], [1.97, 10.37, 1.71], [9.65, 9.9, 8.68], [1.62, 9.56, 9.71], [2.62, 3.1, 8.38], [0.36, 8.54, 3.55], [8.76, 10.2, 3.37], [5.61, 8.91, 6.08], [0.78, 10.43, 5.13], [1.53, 4.13, 3.47], [6.84, 10.12, 7.65], [8.94, 8.57, 5.84], [9.68, 5.5, 2.59], [3.41, 1.94, 2.67], [10.46, 2.36, 6.43], [5.17, 2.34, 8.07], [2.92, 0.2, 7.54], [1.32, 5.01, 7.59], [8.24, 0.24, 0.34], [3.99, 0.47, 10.66], [8.27, 7.72, 2.71], [7.34, 8.49, 10.53], [8.19, 1.73, 8.14], [1.23, 1.8, 1.48], [6.19, 0.25, 9.96], [5.34, 9.72, 2.07], [7.18, 2.3, 5.11], [0.18, 7.09, 9.44], [10.69, 4.42, 10.45], [9.77, 1.79, 10.5], [5.26, 8.02, 8.8], [10.26, 8.82, 0.73], [1.12, 8.39, 6.71], [5.78, 0.42, 4.23], [8.59, 2.08, 3.2], [3.29, 10.09, 4.52], [0.91, 6.35, 3.45], [7.81, 4.11, 7.35]]}}, "density": {"method": "It's an input.", "g_per_cm3": 2.32}, "pressure": {"method": "The static pressure at that density, in r²SCAN+rVV10 by our DFT code.", "known_error": "It was within 1.5 GPa of VASP's in 19 films. It depends on the quench, and isn't a prediction of a deposited film's stress.", "gpa": -3.7}, "thermal_conductivity": {"method": "Calculated by the harmonic theory of Allen and Feldman, in r²SCAN+rVV10 without spin, by our plane-wave PAW DFT code. That relaxed the cell's atoms again at its volume, to 0.003 eV/Å, and found its force constants by perturbation theory, at 500 eV and the k-point (¼, ¼, ¼). They were interpolated to 4×4×4 wavevectors. The long-ranged forces of the Born charges are left out in this cell, where the filled and empty levels at that k-point, which may be a defect's, lie within 0.5 eV, and the levels there are smeared by 0.05 eV. A mode's diffusivity sums its couplings to the others by the heat flux, and we gave that sum's delta function a Gaussian's standard deviation of 1.8 meV, which is four spacings of the lower half of the modes. The modes have Bose–Einstein statistics, and the structure is frozen at every temperature. Anharmonicity, the long free paths of sound waves, any electrons' heat and a film's interfaces are left out.", "known_error": "It failed its check, and can read far too low. For 17 films of silicon nitride, silicon and carbon at room temperature, it gave a median 0.7 of the measured value, and 0.4 to 1.0 for eight in ten. It told them apart no better than one constant does. Hydrogenated silicon came out at a third of the measured value, and a bulk diamond-like carbon at under a tenth. Three carbon films read 0.8 to 1.5 at room temperature, and 0.4 to 0.9 at 100 K.", "cautions": ["Some of these results are doubtful; see the notes after them."], "at_300_k_w_per_m_k": 1.11, "along_x_y_and_z_at_300_k_w_per_m_k": [0.764, 1.16, 1.4], "by_temperature_w_per_m_k": {"100 K": 0.446, "150 K": 0.697, "200 K": 0.881, "250 K": 1.01, "300 K": 1.11, "400 K": 1.23, "500 K": 1.3, "600 K": 1.35}, "notes_on_the_results": {"cautions": ["In this cell, halving or doubling the Gaussian changes the value at 100 K by 14%."]}}, "notes_on_the_results": {"remarks": ["1 of the 6 melts ended with crystallites or stacked layers, and is left out."]}, "run_times": ["r²SCAN+rVV10 relaxation, perturbation theory and Allen–Feldman sums in our DFT code (100 atoms): 413 s on 16 vCPUs (AMD EPYC)."]}